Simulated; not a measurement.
{"property": "capture of carriers at a defect's level", "host": "wurtzite GaN", "formula": "GaN", "space_group": "P6_3mc", "defect": "Sc on a site of Ga next to a vacancy of N", "symbol": "Sc_Ga–v_N", "level": "(+1/0)", "series": ["Capture at the levels of Sc_Ga–v_N in wurtzite GaN", "Capture at the (+1/0) level of Sc_Ga in wurtzite GaN, alone and with a neighbouring defect", "Capture at the (+1/0) level of v_N in wurtzite GaN, alone and with a neighbouring defect"], "method": "Every value is calculated by DFT, and not measured, in our plane-wave PAW DFT code. Each is under its method's name: the screened hybrid HSE06; DD-r²SCAN, which is r²SCAN with a share of 1/ε∞ = 0.184 of unscreened exact exchange; the middle-range hybrid HISS; or plain r²SCAN, whose gap is too narrow. The cell has 156 sites, on r²SCAN's lattice, with one mean-value k-point and smooth cutoffs centred on 480 eV (HSE06 and HISS) and 510 eV (DD-r²SCAN and r²SCAN). Each charge's start came from a search of many sites, shapes and spins in r²SCAN and HSE06, on an earlier build. HSE06 relaxed those starts. To find two states that a downhill path joins, one charge's structure is then given the other charge and relaxed. Each method relaxed both states at those spins, and followed each along the line through the minima, with closed shells kept unpolarised. Lower electronic states were searched for at both minima's structures, and not at the other points. The points take a looser SCF tolerance than the default, which moved a test's energy by under 0.2 meV. Where the carrier leaves its orbital on the defect, the difference of the two curves is extended as a straight line. Levels have Kumagai and Oba's correction (Phys. Rev. B 89, 195205), and count from that method's own band edges. The ions beyond the cell are added, as a second vibration that a point charge displaces, to the relaxation energies, Huang–Rhys factors, light, barriers and cross-sections. Cross-sections follow Alkauskas, Yan and Van de Walle (Phys. Rev. B 90, 075202), on each method's anharmonic curves. All take HSE06's electron–phonon coupling with the bands within 26 meV of the edge, uncorrected for the cell's charge, and a point charge's Sommerfeld factor at HSE06's harmonic mean mass. That analysis is by our own code. There is no spin–orbit coupling, dispersion term, vibrational entropy or narrowing of the gap by vibrations.", "lab_check": {"result": "This kind missed most of the marks that were set before it was compared with measurements. Only its levels passed. The figures are HSE06's, mostly for Si, Ge and GaN, and no gate oxide or silicon nitride was checked.", "levels": "Passed in HSE06 and DD-r²SCAN, and missed in the other two. 55 of 57 were found, and missed by 0.13 eV on average (10% of the gap), and by up to 0.67. DD-r²SCAN's missed by 0.13, HISS's by 0.18 and r²SCAN's by 0.28. Differences within a host missed by 0.14 eV, which is 90% of their mean size, though those over 0.2 eV had the right sign in 93% of pairs. The only three in oxides (Ga₂O₃ and ZnO) were all about 0.4 eV too shallow (34 to 71% of their depth). HSE06's gaps of GaN and AlN are 8% too narrow, and the other hybrids' 5 to 16% too wide. Oxides' gaps may be further off.", "relaxation_energies": "Missed. 20 were too large by 0.17 eV on average (53% of the measured mean), as an offset and not a factor, and the other hybrids' were larger still. In GaN about 0.07 eV of that comes from how the measured ones are defined. Changes within a host were good to 28%, and those over 0.1 eV had the right sign in 96% of pairs. Ten phonon energies were 37% too low, largely as they leave out the ions beyond the cell.", "light": "Missed. All 16 energies were too low, by 0.45 eV on average (17%; DD-r²SCAN's missed by 12% and HISS's by 11%) and by up to 1.3 in ZnO, though changes over 0.2 eV within a host all had the right sign. Ten widths in GaN were within 11% on average, but their order was unreliable.", "cross_sections": "Missed badly. 30 of 44 got a value. The 16 that release under three times their relaxation energy were off by a median factor of 10, and by up to 10⁵. The other 14 were off by a median factor of about 6,000, and by up to 10¹⁰ or more, nearly all too low, as were all 7 at attractive centres.", "barriers": "Missed. The cross-sections' own had a value for only 11, which missed by 0.02 eV on average, or as much as their size. Of the 16 classical barriers on the curves, 8 were under 0.1 eV, and the rest were 0.12 to 2.3 eV. So a high barrier or a small cross-section here doesn't show that the real capture is slow."}, "known_error": "A random sample, of 69 levels of 25 defects, was repeated in HSE06 in a cell about twice as large, at one k-point. In gaps over 2 eV the levels moved by 0.3% of the gap on average, the relaxation energies by 1.5% of their mean and the barriers by 5% of theirs. In narrower gaps those were 1.3%, 7% and 27%, the last mostly in a few cases. Cross-sections typically moved under twofold, but at worst by over 10⁵ (in Ge). By the later, fuller set of those repeats, about one in nine distances between the minima, and one in seven Huang–Rhys factors, moved by 10% or more. Searching 26 crossings in all coordinates changed their barriers by about 20% of their mean, and lowered 5 by over 0.1 eV. In a small cell, VASP's HSE06 repeated 172 sums of the two relaxation energies to 0.3% of their mean in the wider gaps, and to 0.5% in the narrower. In one more it ended in another electronic state, and was 55% higher. A barrier that rests on an extended curve is rough. Searching 61 defects again, with three times the random moves, found a lower state at 7 of their 183 stable charges (4%).", "definitions": "Q is the mass-weighted distance along the straight line from the higher charge's minimum (x = 0) to the lower's (x = 1). A charge's relaxation energy is its energy at the other's structure above its own minimum. Its phonon energy is from the cell's curvature along Q about that minimum, and its Huang–Rhys factor counts the phonons in its relaxation. A barrier on the curves is the least classical energy at which the two states meet, with the carrier at its band's edge. Tunnelling or a crossing off the line can make a real activation energy far lower, and a repulsive centre's field adds to it. Marcus's is (released − λ)²/4λ, for the mean relaxation energy λ, where the two are within twofold. A capture is inverted if it releases more than the final charge's relaxation energy. Light's energies are vertical ones, between the level and that band's edge. They're given where they lie in the gap and both charges keep the carrier on the defect, and don't show that it glows. A width is at half height, for a Gaussian. It takes one vibration along the line for all those in the cell, and so is narrower than they would give wherever soft and stiff ones both take part. A cross-section is for direct capture by many phonons alone, into one final structure, and is the coefficient over √(3kT/m), with the density-of-states mass. It leaves out capture through excited or hydrogen-like states, other vibrations, Auger capture and light, so a real one can be far larger. The carrier is taken to be in its band, though many oxides trap holes by themselves. A host's atom between the sites, with an empty site beside it, has sometimes just swung aside by about 1 Å, with its bonds whole. A small v is a vacancy.", "notes_with_values_in_HSE06_unless_they_name_another_method": ["Some of these results are doubtful; see the notes after them."], "band_gap_eV": {"HSE06": 3.21, "DD-r²SCAN": 3.69, "HISS": 4.06, "r²SCAN": 2.36}, "level_above_valence_band_eV": {"HSE06": 2.68, "DD-r²SCAN": 2.86, "HISS": 3.12, "r²SCAN": 2.05}, "distance_between_the_minima_u½Å": {"HSE06": 2.32, "DD-r²SCAN": 2.34, "HISS": 2.34, "r²SCAN": 2.29}, "longest_move_of_an_atom_Å": {"HSE06": 0.13, "DD-r²SCAN": 0.13, "HISS": 0.13, "r²SCAN": 0.13}, "part_of_each_relaxation_energy_from_ions_beyond_the_cell_eV": 0.14, "states": [{"charge": 1, "net_spin_μB": 0, "structure_in_HSE06": "One Sc lies on a 4-fold site of Ga, with 3 N at 2.03 to 2.05 Å. A 4-fold site of N is empty, 1.86 Å from the Sc.", "relaxation_energy_eV": {"HSE06": 0.65, "DD-r²SCAN": 0.67, "HISS": 0.72, "r²SCAN": 0.61}, "phonon_energy_meV": {"HSE06": 28, "DD-r²SCAN": 28, "HISS": 30, "r²SCAN": 27}, "Huang_Rhys_factor": {"HSE06": 20.0, "DD-r²SCAN": 20.0, "HISS": 21.0, "r²SCAN": 19.0}}, {"charge": 0, "net_spin_μB": 1, "structure_in_HSE06": "A 4-fold site of N is empty, 1.77 Å from the Sc.", "relaxation_energy_eV": {"HSE06": 0.64, "DD-r²SCAN": 0.66, "HISS": 0.7, "r²SCAN": 0.59}, "phonon_energy_meV": {"HSE06": 29, "DD-r²SCAN": 29, "HISS": 30, "r²SCAN": 28}, "Huang_Rhys_factor": {"HSE06": 19.0, "DD-r²SCAN": 19.0, "HISS": 20.0, "r²SCAN": 18.0}}], "electron_capture": {"reaction": "Sc_Ga–v_N(+1) + e⁻ → Sc_Ga–v_N(0)", "centre": "attractive", "energy_released_eV": {"HSE06": 0.53, "DD-r²SCAN": 0.83, "HISS": 0.94, "r²SCAN": 0.31}, "barrier_rests_on_an_extended_curve_in": "DD-r²SCAN and HISS", "barrier_on_the_curves_eV": {"HSE06": 0.0, "DD-r²SCAN": 0.01, "HISS": 0.03, "r²SCAN": 0.04}, "Marcus's_barrier_eV": {"HSE06": 0.0, "DD-r²SCAN": 0.01, "HISS": 0.02, "r²SCAN": 0.03}, "emitted_light_eV": {"DD-r²SCAN": 0.18, "HISS": 0.24}, "absorbed_light_that_frees_the_carrier_eV": {"HSE06": 1.19, "DD-r²SCAN": 1.51, "HISS": 1.66, "r²SCAN": 0.92}, "doubts_on_the_cross_section": "The coupling along the line is very weak, as it is where symmetry forbids it, so other vibrations, or a band just past the edge, may carry the capture. An attractive centre often captures much faster through its hydrogen-like states.", "direct_multiphonon_cross_section_at_300_K_cm²": {"HSE06": 2.3e-16, "DD-r²SCAN": 2.3e-16, "HISS": 1.7e-16, "r²SCAN": 5.8e-17}, "its_range_among_the_hybrids_in_decades": 0.1, "in_HSE06": {"coupling_eV_per_u½Å": 0.0023, "coupling_taken_at": "Sc_Ga–v_N(0)", "Sommerfeld_factor_at_300_K": 7.4, "coefficient_at_300_K_cm³_per_s": 6e-09, "cross_section_cm²": {"150 K": 5.4e-16, "450 K": 1.4e-16}, "its_activation_energy_near_300_K_eV": -0.03}}, "hole_capture": {"reaction": "Sc_Ga–v_N(0) + h⁺ → Sc_Ga–v_N(+1)", "centre": "neutral", "energy_released_eV": {"HSE06": 2.68, "DD-r²SCAN": 2.86, "HISS": 3.12, "r²SCAN": 2.05}, "Marcus's_barrier_eV": {"HSE06": 1.61, "DD-r²SCAN": 1.81, "HISS": 2.05, "r²SCAN": 0.88}, "emitted_light_eV": {"HSE06": 2.03, "DD-r²SCAN": 2.18, "HISS": 2.4, "r²SCAN": 1.44}, "its_width_at_0_K_eV": {"HSE06": 0.39, "DD-r²SCAN": 0.39, "HISS": 0.41, "r²SCAN": 0.38}, "absorbed_light_that_frees_the_carrier_eV": {"DD-r²SCAN": 3.51, "HISS": 3.81}, "doubts_on_the_cross_section": "In HSE06 the capture releases over three times its relaxation energy, where one vibration gives far too little, and other routes usually take over.", "direct_multiphonon_cross_section_at_300_K_cm²": {"HSE06": "under 1e-24", "DD-r²SCAN": "under 1e-24", "HISS": "under 1e-24", "r²SCAN": 2.3e-23}, "in_HSE06": {"coupling_eV_per_u½Å": 0.0075, "coupling_taken_at": "Sc_Ga–v_N(+1)", "Sommerfeld_factor_at_300_K": 1.0}}, "agreement_between_methods": {"the_level_lies": {"in the gap's upper half": "HSE06, DD-r²SCAN, HISS and r²SCAN"}, "the_lower_barrier_on_the_curves_is": {"the electron's": "HSE06, DD-r²SCAN, HISS and r²SCAN"}, "the_electron's_capture_is": {"not inverted": "HSE06 and r²SCAN", "inverted": "DD-r²SCAN and HISS"}, "the_hole's_capture_is": {"inverted": "HSE06, DD-r²SCAN, HISS and r²SCAN"}, "range_of_λ_among_the_hybrids_as_percent_of_its_mean": 9}, "atoms_in_HSE06": {"orbital_that_takes_the_carrier": "By Löwdin's projections at x = 0.5 and one k-point, which can make like atoms differ, it has 24% on Sc1 (mostly d), 22% on Ga2 (mostly p), 10% on Ga1 (mostly p), 6% on N5 (mostly p) and 5% on Ga3 (mostly p), and 5% on the half of the atoms that is furthest from the defect.", "bonds_and_near_distances_that_change_most_Å_from_+1_to_0": ["Ga3–Ga1 3.207 → 2.974", "Ga2–Sc1 3.172 → 2.992", "Ga1–Sc1 3.172 → 3.029", "N1–Sc1 2.026 → 2.090", "N8–Ga2 1.915 → 1.970", "Ga1–N6 1.946 → 1.998", "Ga5–N5 1.976 → 1.929", "N7–Ga3 1.913 → 1.957", "Ga4–N4 1.976 → 1.934"], "shortest_distances_between_a_vacancy's_neighbours_Å": ["Ga–Sc 3.17 → 2.99 (3.18 in the perfect crystal)", "Ga–Sc 3.15 → 3.02 (3.18 in the perfect crystal)", "Ga–Ga 3.21 → 2.97 (3.18 in the perfect crystal)", "Ga–Sc 3.17 → 3.03 (3.18 in the perfect crystal)", "Ga–Ga 3.21 → 3.15 (3.18 in the perfect crystal)", "Ga–Ga 3.18 → 3.18 (3.18 in the perfect crystal)"], "columns": "atom | place at x = 0, in Å from the defect's middle | move to x = 1, in Å | moments at x = 0 and 1, in μB | Bader charges likewise", "nearest_atoms": ["Sc1 | 0.00 0.89 0.28 | -0.03 -0.09 0.00 | 0.00 0.24 | 1.88 1.81", "Ga1 | 1.59 -1.86 0.35 | -0.01 0.08 -0.10 | 0.00 0.10 | 1.21 1.11", "Ga2 | -1.59 -1.85 0.35 | -0.01 0.11 0.02 | 0.00 0.22 | 1.21 1.01", "N1 | 1.65 1.91 -0.29 | 0.01 -0.01 0.00 | 0.00 0.01 | -1.73 -1.74", "N2 | -1.65 1.91 -0.29 | -0.01 -0.01 0.00 | 0.00 0.01 | -1.73 -1.74", "N3 | 0.00 0.95 2.33 | 0.00 0.00 0.01 | 0.00 0.00 | -1.73 -1.73", "N4 | 3.15 -0.88 -0.28 | 0.09 0.00 -0.01 | 0.00 0.04 | -1.67 -1.68", "N5 | -3.15 -0.88 -0.28 | -0.10 0.00 0.00 | 0.00 0.07 | -1.67 -1.68", "N8 | -1.59 -3.66 -0.29 | -0.01 0.05 0.02 | 0.00 0.01 | -1.68 -1.68", "Ga4 | 4.77 -1.81 0.36 | 0.03 -0.01 0.00 | 0.00 0.01 | 1.69 1.69", "Ga5 | -4.77 -1.81 0.36 | -0.04 0.00 0.00 | 0.00 0.01 | 1.69 1.69"]}, "curves_in_HSE06": {"columns": "x | Q in u½Å | the cell's energy in eV above its own minimum, of Sc_Ga–v_N(+1) | of Sc_Ga–v_N(0). Brackets mark a point that the curve leaves out, as one charge's electrons are changing their state there or before it, and a dash one that wasn't obtained.", "points": ["-2.31 | -5.36 | 2.593 | –", "-1.69 | -3.91 | 1.395 | –", "-1.10 | -2.54 | 0.596 | –", "-0.52 | -1.22 | 0.138 | (0.888)", "0.00 | 0.00 | 0.000 | 0.492", "0.25 | 0.58 | 0.032 | 0.284", "0.50 | 1.16 | 0.127 | 0.128", "0.75 | 1.74 | 0.286 | 0.032", "1.00 | 2.32 | 0.511 | 0.000", "1.52 | 3.53 | 1.188 | 0.146", "2.05 | 4.76 | 2.172 | 0.609", "2.58 | 5.99 | 3.451 | 1.409", "3.13 | 7.25 | 5.078 | 2.611"]}, "host_crystal": {"primitive_cell_Å": ["3.1839 0.0000 0.0000", "-1.5920 2.7574 0.0000", "0.0000 0.0000 5.1846"], "supercell_matrix": [[3, -1, 1], [-2, -3, 2], [1, -2, -2]], "nearest_image_Å": 12.6, "means_over_directions_in_r²SCAN": {"optical_permittivity": 5.43, "static_permittivity": 9.95, "mean_longitudinal_optical_phonon_meV": 91}, "masses_of_one_band_and_valley_in_HSE06": {"electron": {"density_of_states": 0.2, "harmonic_mean": 0.2}, "hole": {"density_of_states": 1.4, "harmonic_mean": 0.51}}}, "notes_on_the_results": {"notes_with_values_in_HSE06_unless_they_name_another_method": ["In r²SCAN the carrier changes its orbital on the defect between the minima. The curves keep to one orbital, so barriers beyond that change are less sure."]}, "run_times": ["HSE06 relaxation and search for lower electronic states in our DFT code, 3 runs (155 atoms): 18 to 24 s each on one H200.", "HSE06 in our DFT code: both charges' relaxations, the points of both curves, and the searches for lower electronic states (155 atoms): 172 s on one H200.", "HSE06 relaxation of the perfect supercell, and band edges in the primitive cell, in our DFT code (156 atoms): 19 s on one H200.", "HSE06 electron–phonon couplings with the band edges in our DFT code (155 atoms): 103 s on one H200.", "DD-r²SCAN in our DFT code: both charges' relaxations, the points of both curves, and the searches for lower electronic states (155 atoms): 191 s on one H200.", "DD-r²SCAN relaxation of the perfect supercell, and band edges in the primitive cell, in our DFT code (156 atoms): 17 s on one H200.", "HISS in our DFT code: both charges' relaxations, the points of both curves, and the searches for lower electronic states (155 atoms): 207 s on one H200.", "HISS relaxation of the perfect supercell, and band edges in the primitive cell, in our DFT code (156 atoms): 28 s on one H200.", "r²SCAN in our DFT code: both charges' relaxations, the points of both curves, and the searches for lower electronic states (155 atoms): 1,105 s on 32 vCPUs (Intel Xeon).", "r²SCAN relaxation of the perfect supercell, and band edges in the primitive cell, in our DFT code (156 atoms): 12 s on one H200."]}